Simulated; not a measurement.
{"formula": "Cs2LiNiBr6", "space_group": "P-3m1", "property": "relaxed structure and formation energy", "method": {"name": "r²SCAN+U+rVV10 (U = 2.4 eV on Ni)", "program": "dft", "known_error": "On oxides and halides with a U in our tests, it missed measured formation enthalpies by 0.03 eV per atom and volumes by 2% on average. Its competing phases and elements may have used any of our builds. Put on one zero, their energies agreed within 0.13 meV per atom in nine of ten, but about one magnetic run in fifty ended in another state."}, "notes": ["A learned potential took the relaxation's first steps, and DFT finished it. No distortion of lower symmetry was looked for, except any that an order of spins or orbitals brings, so the crystal may be unstable against one.", "The hull is built from a list of measured and predicted phases of these elements, in the same method. Most of those were relaxed by a learned potential and then loosely by DFT, which in a few left the potential's cell as it was.", "The energies of the metals with a U, and of O₂, F₂ and Cl₂, each have a shift that is fitted to measured formation enthalpies.", "The states at the Fermi level are averaged over about 0.1 eV.", "The formation energy is relative to bcc Cs, bcc Li, Ni's fitted energy and solid Br₂.", "Our list of phases has no other structure of this formula, so none was compared.", "r²SCAN+U+rVV10 can choose the wrong magnetic order, or give one to a crystal that really has none."], "caution": "Some of these results are doubtful; see the notes after them.", "structure": {"cell": {"a": 7.34, "c": 6.355}, "sites": [["Cs", "2d", "1/3", "2/3", 0.2468], ["Li", "1a", 0, 0, 0], ["Ni", "1b", 0, 0, 0.5], ["Br", "6i", 0.1613, 0.8387, 0.7308]], "relaxed_in": "r²SCAN+U+rVV10 (U = 2.4 eV on Ni)", "before_relaxation": {"source": "a calculated one from the Alexandria database", "space_group": "P-3m1", "cell": {"a": 7.619, "c": 6.518}, "sites": [["Cs", "2d", "1/3", "2/3", 0.2658], ["Li", "1a", 0, 0, 0], ["Ni", "1b", 0, 0, 0.5], ["Br", "6i", 0.1536, 0.8464, 0.7241]]}}, "values": {"formation_energy_eV_per_atom": -1.359, "energy_above_hull_meV_per_atom": 50, "band_gap_eV": 0.0, "states_at_fermi_level_per_eV_per_atom": 0.28, "unenhanced_sommerfeld_coefficient_mJ_per_K2_per_mol_of_atoms": 0.67, "density_g_per_cm3": 4.54, "volume_Å3_per_atom": 29.65, "magnetic_order": "ferromagnetic", "kind_of_order_is_decided_in_this_method": false, "net_moment_μB_per_formula_unit": 1.0, "dimensions_of_bonding": 3, "is_polar": false, "nearest_neighbours_Å": {"Ni–Br": 2.52, "Li–Br": 2.67, "Cs–Br": 3.67}, "neighbours": {"Cs": "12 Br (6 at 3.67, 3 at 3.77 and 3 at 3.94 Å) [CsBr₁₂ anticuboctahedron]", "Li": "6 Br at 2.67 Å [LiBr₆ octahedron, angles 83 to 97°]", "Ni": "6 Br at 2.52 Å [NiBr₆ octahedron]", "Br": "1 Ni at 2.52 Å, 1 Li at 2.67 Å and 4 Cs (2 at 3.67, 1 at 3.77 and 1 at 3.94 Å)"}, "shortest_distances_of_other_pairs_Å": {"Li–Ni": 3.18}, "lowest_mixture_of_other_formulas": [{"formula": "CsNiBr3", "space_group": "P6_3/mmc", "share_of_atoms": 0.5, "formation_energy_eV_per_atom": -1.27, "structure_is_from": "the Materials Project"}, {"formula": "CsBr3", "space_group": "Pnma", "share_of_atoms": 0.2, "formation_energy_eV_per_atom": -1.102, "structure_is_from": "the Materials Project"}, {"formula": "Cs3Li2Br5", "space_group": "Imm2", "share_of_atoms": 0.167, "formation_energy_eV_per_atom": -1.931, "structure_is_from": "the Materials Project"}, {"formula": "LiBr", "space_group": "Fm-3m", "share_of_atoms": 0.133, "formation_energy_eV_per_atom": -1.736, "structure_is_from": "the Materials Project"}], "energy_above_that_mixture_meV_per_atom": 50}, "notes_on_the_results": {"notes": ["Another state ties with parallel spins, which are shown by convention.", "Through its 6 Br, Li shares faces with 2 Ni. Through its 6 Br, Ni shares faces with 2 Li. That count leaves out Cs.", "The magnetic order is undecided, since the lowest states are too close to rank with confidence.", "Occupations of the d shells' natural orbitals, out of 1 for each spin, with U = 2.4 eV on Ni: Ni, majority 1.00 × 3, 0.95 × 2 and minority 1.00 × 3, 0.25 × 2.", "The electrons with a U may settle in several states, and this is the lowest that a search found in this cell.", "It has no gap, as the valence and conduction bands overlap, by at least 0.42 eV.", "The crystal comes out as a metal with its U, which suits insulators: a U favours moments, and an order of charges or orbitals that would open a gap can be missed."]}, "run_times": {"relaxation_and_ground_state": ["The learned potential PET-OMat, first guess at the structure, which DFT may not use (10 atoms): 13 s on 4 vCPUs (AMD EPYC).", "r²SCAN+U+rVV10 single point, 6 runs (10 atoms): from 8 s (3×3×3 k-mesh, spin-polarised, light settings) to 22 s (80 k-points, spin-polarised, light settings) on 4 vCPUs (Intel Xeon), summing to 90 s.", "r²SCAN+U+rVV10 single point, 11 runs (spin-polarised): from 8 s (10 atoms, 80 k-points, light settings) to 98 s (40 atoms, 72 k-points, light settings) on 16 vCPUs (Intel Xeon), summing to 4.5 min.", "r²SCAN+U+rVV10 search for the lowest filling of the orbitals, 2 runs (10 atoms, 9 k-points, spin-polarised, light settings): 19 to 31 s each on 4 vCPUs (Intel Xeon).", "r²SCAN+U+rVV10 relaxation (10 atoms, 150 k-points, spin-polarised, 6 steps): 16 s on 16 vCPUs (Intel Xeon).", "r²SCAN+U+rVV10 single point with band energies, 4 runs (10 atoms, 384 k-points, spin-polarised): from 20 s (bands at 18 k-points) to 27 s (bands at 24 k-points) on 16 vCPUs (Intel Xeon), summing to 95 s.", "Together these used 1.9 vCPU-hours."]}}